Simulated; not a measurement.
{"formula": "KTi4Cl11", "space_group": "P1", "property": "band gap", "method": {"name": "HSE06, without phonons or spin–orbit coupling", "program": "dft", "known_error": "In our tests on 44 magnetic insulators of 3d metals, HSE06 missed the measured gap, mostly an edge of absorption, by 0.7 eV on average, and was usually too wide."}, "notes": ["HSE06 can hold up moments and open a false gap in a compound that is really a metal, as many with one d electron or a mixed valence are.", "Coordinates of k are in the reciprocal axes of the conventional cell.", "The remaining notes are on the crystal's structure and ground state.", "r²SCAN+U can choose the wrong magnetic order, or give one to a crystal that really has none.", "With a U, an order of the d orbitals can distort a crystal far more than it really does."], "caution": "The crystal's structure or ground state is in some doubt; see the notes after the results.", "values": {"band_gap_eV": 0.9, "gap_type": "direct", "valence_top_at": "zone-boundary point k = (0.5, 0, 0)", "conduction_bottom_at": "zone-boundary point k = (0.5, 0, 0)", "least_direct_gap_eV": 0.9, "sizes_of_the_largest_moments_within_atomic_spheres_μB": {"Ti": 1.48}}, "structure": {"cell": {"a": 7.181, "b": 12.625, "c": 18.098, "alpha": 89.29, "beta": 89.68, "gamma": 89.95}, "sites": [["K", "1a", 0, 0, 0], ["K", "1a", 0.0054, 0.5, 0.9963], ["K", "1a", 0.4963, 0.0725, 0.4979], ["K", "1a", 0.5035, 0.5725, 0.5069], ["Ti", "1a", 0.0012, 0.2113, 0.58], ["Ti", "1a", 0.0032, 0.2115, 0.416], ["Ti", "1a", 0.0031, 0.7121, 0.5841], ["Ti", "1a", 0.2411, 0.287, 0.7491], ["Ti", "1a", 0.2484, 0.7866, 0.7507], ["Ti", "1a", 0.2516, 0.2866, 0.2481], ["Ti", "1a", 0.2543, 0.7868, 0.2503], ["Ti", "1a", 0.4995, 0.3617, 0.0802], ["Ti", "1a", 0.4992, 0.8616, 0.9182], ["Ti", "1a", 0.5011, 0.3619, 0.9159], ["Ti", "1a", 0.5031, 0.8611, 0.0831], ["Ti", "1a", 0.748, 0.7878, 0.7521], ["Ti", "1a", 0.7514, 0.2867, 0.2481], ["Ti", "1a", 0.7542, 0.7855, 0.2518], ["Ti", "1a", 0.7609, 0.2869, 0.7492], ["Ti", "1a", 0.9999, 0.7115, 0.4195], ["Cl", "1a", 0.001, 0.5564, 0.5033], ["Cl", "1a", 0.0017, 0.0557, 0.4997], ["Cl", "1a", 0.0107, 0.8702, 0.3298], ["Cl", "1a", 0.0183, 0.7016, 0.1797], ["Cl", "1a", 0.2373, 0.2944, 0.4974], ["Cl", "1a", 0.2386, 0.7932, 0.5002], ["Cl", "1a", 0.2442, 0.1372, 0.6601], ["Cl", "1a", 0.2459, 0.6372, 0.3396], ["Cl", "1a", 0.2482, 0.6352, 0.6612], ["Cl", "1a", 0.2494, 0.1348, 0.34], ["Cl", "1a", 0.253, 0.437, 0.838], ["Cl", "1a", 0.2536, 0.4384, 0.1563], ["Cl", "1a", 0.2539, 0.9372, 0.8412], ["Cl", "1a", 0.2574, 0.9377, 0.1628], ["Cl", "1a", 0.264, 0.7804, 0.0029], ["Cl", "1a", 0.2657, 0.2784, 0.999], ["Cl", "1a", 0.4891, 0.871, 0.3224], ["Cl", "1a", 0.4983, 0.7018, 0.1724], ["Cl", "1a", 0.5011, 0.5174, 0.9967], ["Cl", "1a", 0.5018, 0.0167, 0.9995], ["Cl", "1a", 0.5022, 0.2048, 0.8278], ["Cl", "1a", 0.5043, 0.7026, 0.8313], ["Cl", "1a", 0.5053, 0.3695, 0.6783], ["Cl", "1a", 0.5106, 0.2026, 0.1693], ["Cl", "1a", 0.5132, 0.8721, 0.6785], ["Cl", "1a", 0.5138, 0.3712, 0.3195], ["Cl", "1a", 0.7381, 0.78, 0.9997], ["Cl", "1a", 0.739, 0.2814, 0.9984], ["Cl", "1a", 0.7451, 0.4364, 0.1593], ["Cl", "1a", 0.7449, 0.938, 0.8372], ["Cl", "1a", 0.7484, 0.4368, 0.8363], ["Cl", "1a", 0.7484, 0.9363, 0.1589], ["Cl", "1a", 0.7544, 0.6347, 0.3443], ["Cl", "1a", 0.7567, 0.6384, 0.6654], ["Cl", "1a", 0.7581, 0.1367, 0.3368], ["Cl", "1a", 0.7592, 0.1373, 0.6618], ["Cl", "1a", 0.7628, 0.2913, 0.4979], ["Cl", "1a", 0.765, 0.7938, 0.5017], ["Cl", "1a", 0.9844, 0.7023, 0.8243], ["Cl", "1a", 0.9893, 0.2019, 0.1767], ["Cl", "1a", 0.9924, 0.3705, 0.3269], ["Cl", "1a", 0.9918, 0.8709, 0.6712], ["Cl", "1a", 0.9965, 0.1999, 0.8242], ["Cl", "1a", 0.9994, 0.3722, 0.6668]], "relaxed_in": "r²SCAN+U (U = 1.4 eV on Ti)", "starting_structure": "a calculated one from the Materials Project"}, "ground_state": {"method": "r²SCAN+U", "program": "dft", "energy_above_hull_meV_per_atom": 0, "band_gap_eV": 0.39, "magnetic_order": "ferrimagnetic", "kind_of_order_is_decided_in_this_method": false}, "notes_on_the_results": {"notes": ["Both edges belong to the majority spin.", "The remaining notes are on the crystal's structure and ground state.", "The crystal's relaxation began in space group Pnma with 64 atoms in the primitive cell, and didn't keep that symmetry.", "The magnetic order is undecided, since the lowest states are too close to rank with confidence.", "The gap depends on the order: in r²SCAN+U and on the same k-points, another state, with a net moment of 2.0 μB per formula unit, has a gap that is 0.08 eV narrower.", "Against the structure on which the magnetic orders were first compared, the lowest one's relaxation shifts atoms by up to 0.12 Å."]}, "run_times": {"this_property": ["HSE06 single point with band energies, 2 runs (64 atoms, 4 k-points, bands at 3 k-points, spin-polarised): 9.7 to 13 min each on 32 vCPUs (Intel Xeon).", "PBEsol+U single point, 2 runs (64 atoms, 2 k-points, spin-polarised): 49 to 52 s each on 16 vCPUs (Intel Xeon).", "PBEsol+U search for the lowest filling of the orbitals (64 atoms, 2 k-points, spin-polarised, light settings): 19 min on 16 vCPUs (Intel Xeon).", "Together these used 18 vCPU-hours."]}}